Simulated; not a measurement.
{"formula": "CuSc5S8", "space_group": "F-43m", "property": "electronic permittivity and Born charges", "method": {"name": "HSE06 perturbation theory, with the ions held, on the structure from r²SCAN", "program": "dft", "known_error": "In our tests of HSE06 on 19 crystals without moments, the electronic permittivity was typically 2% from the measured one, and at worst 35% too low."}, "notes": ["The indices and the reflectance, at normal incidence, hold well below the gap and above the vibrations, and the polarisability is by Clausius and Mossotti's relation.", "Tensors have x along a and y in the plane of a and b, and a Born tensor is that of the atom at its site's listed position, with a row for each direction of the field. An element's sites are numbered in the structure's order.", "The structure's stability wasn't tested in HSE06.", "The remaining notes are on the crystal's structure and ground state.", "r²SCAN puts Cu's and Ag's filled d levels too high, so such a compound's gap is typically 0.6 to 1.1 eV too narrow, and can close."], "caution": "Some of these results are doubtful; see the notes after them.", "values": {"electronic_permittivity": 6.29, "refractive_index": 2.51, "principal_refractive_indices": [2.507, 2.507, 2.507], "birefringence": 0.0, "reflectance_below_the_gap": 0.185, "electronic_polarisability_Å3_per_formula_unit": 45.0, "electronic_permittivity_tensor": [[6.29, 0, 0], [0, 6.29, 0], [0, 0, 6.29]], "born_charges_e": [{"site": "Cu", "mean": 1.06}, {"site": "Sc1", "mean": 3.62}, {"site": "Sc2", "mean": 3.56, "tensor": [[3.56, 0.44, 0.44], [0.44, 3.56, 0.44], [0.44, 0.44, 3.56]]}, {"site": "S1", "mean": -2.5, "tensor": [[-2.5, -0.38, -0.38], [-0.38, -2.5, -0.38], [-0.38, -0.38, -2.5]]}, {"site": "S2", "mean": -2.23, "tensor": [[-2.23, 0.06, 0.06], [0.06, -2.23, 0.06], [0.06, 0.06, -2.23]]}]}, "structure": {"cell": {"a": 10.577}, "sites": [["Cu", "4a", 0, 0, 0], ["Sc", "4c", 0.25, 0.25, 0.25], ["Sc", "16e", 0.6304, 0.6304, 0.6304], ["S", "16e", 0.3832, 0.3832, 0.3832], ["S", "16e", 0.8715, 0.8715, 0.8715]], "relaxed_in": "r²SCAN", "starting_structure": "a calculated one from the Alexandria database"}, "ground_state": {"method": "r²SCAN", "program": "dft", "energy_above_hull_meV_per_atom": 40, "magnetic_order": "none"}, "notes_on_the_results": {"notes": ["Where the gap without exact exchange is narrow or closed, as it is here, HSE06's electronic permittivity can be far off."]}, "run_times": {"this_property": ["HSE06 single point (14 atoms, 3×3×3 k-mesh): 15 s on 16 vCPUs (AMD EPYC).", "HSE06 DFPT permittivity and Born charges with their ground state (14 atoms, 3×3×3 k-mesh, further k-points of its own for the field's response): 46 s on 32 vCPUs (AMD EPYC).", "Together these used 29 vCPU-minutes."]}}